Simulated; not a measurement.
{"property": "core-level binding energies and their shifts (XPS)", "surface": "hydroxylated α-Al₂O₃(0001), with 15.3 bridging OH per nm²", "species": "What this step leaves on the surface.", "step": "Hydrogen transfer between ligands, on hydroxylated α-Al₂O₃(0001), with 15.3 bridging OH per nm²: first AlMe₃ monomer binds at O–H and loses Me as CH₄; and in this step one grafted Me takes a hydrogen from another and leaves as CH₄", "equation": "O–AlMe₂* → O–Al(CH₂)* + CH₄", "notation": "A star marks what is bound to the surface. The atoms before a grafted atom count the surface's hydrogens that its ligands have taken, and it may be bonded to more. Me is methyl.", "molecules": ["AlMe₃, trimethylaluminium (TMA)", "CH₄, methane"], "structure_from": "r²SCAN+rVV10 in our DFT code relaxed it, after a search with a learned potential. In that functional the step's energy is +2.05 eV, where a negative one is downhill. That doesn't show that the step occurs, and the product may have lower forms.", "series": ["Core levels after a step on several surfaces: first AlMe₃ monomer binds at X–H and loses Me as CH₄; and in this step one grafted Me takes a hydrogen from another and leaves as CH₄, changing the surface"], "slab": "The slab was cut from the bulk crystal, with 4 Al–O₃–Al layers, of which the lowest is held. Each outer Al was replaced by three H. Its back is bare and relaxed. Here its cell has 50 Al, 84 O, 22 H and C in all, on 1.37 nm², which makes 0.73 of the added species per nm².", "definition": "A binding energy is the energy that takes one electron out of that atom's core shell, with the other electrons relaxed and the nuclei held, as in the main line of an X-ray photoelectron spectrum (XPS). It counts from the clean face's vacuum level, with the substrate's own lines held where they are on the clean face, as spectra are aligned in practice. A measured spectrum counts from the sample's Fermi level, and so lies several eV lower, so it's the distances between the lines here, the substrate's included, that compare with one. A shift is this line less the other, so that a positive one is a higher binding energy. Its initial-state part is the change in the depth of the shell's Kohn–Sham level without a hole, and its final-state part is the rest, which is negative where the hole is better screened. Satellites, multiplets and vibrations are left out.", "method": "Plane-wave PAW DFT in VASP 6.6.1, in r²SCAN, HSE06 and PBEsol, all on that one structure, with a cutoff of 450 eV, real-space projectors, Gaussian smearing of 0.05 eV, the Γ point, and the Coulomb kernel cut off across the vacuum. The PAW files are Al_GW, O, H and C. Each energy is the difference of two self-consistent total energies, with and without the hole (ΔSCF). The hole is spherical and has no spin, and the rest of the core is frozen. The runs have no spin. The electron leaves the slab. Our own classical correction turns the thin slab, with a hole in every cell, into a thick solid with one hole. It treats the hole as a charge in a layered dielectric (after Komsa and Pasquarello, Phys. Rev. Lett. 110, 095505, 2013), whose permittivity is the slab's own answer to a field in r²SCAN. With a hole the bands' fillings are held, with few or no empty bands, so VASP's warnings of too few bands and of their order are expected. The energy is minimised until a step gains under 3 meV, or for at most 16 steps (twice, if those still gain over 30), in PBEsol from the ground state's orbitals, and then in each other functional from the last one's. That aims at the state which grows out of the ground state, though where the hole pulls an empty level down, electrons can drift into it. Charges are Bader's, from critic2, and count the hole's own. They're only a rough guide to a shift, since a hole makes its atom's basin swell, and the border between two atoms of one element moves easily. So a species' gain of Bader electrons overstates what the hole draws from the slab, most of all where its atom is bonded to the surface. A bond here is a distance within about 0.4 Å of the sum of two covalent radii. For H that is 0.3 Å, so a line's fragment may be named without an H that bridges to the surface.", "scale": "The calculation gives only differences, so each functional is made to match one measured line of each element, which no shift depends on: Al 2p3/2 at 72.7 eV from the Fermi level in aluminium (as given by Preobrajenski et al., 2021), with HSE06 made to match r²SCAN on AlCl3 gas instead; C 1s at 290.84 eV in CH4 gas (as given by Wang and Chong, 2025); O 1s at 539.9 eV in H2O gas (as given by Ozaki et al., 2016). ", "known_errors": "Our lab check was on OH, water and small molecules on oxides, half of them on TiO₂. r²SCAN missed 14 measured shifts between two lines of one element in one sample by 0.30 eV on average, or 11% of their mean size (HSE06 by 0.31 eV and PBEsol by 0.29 eV), and by 1.1 at most, and had the right sign in 14 of the 14 of 0.2 eV or more. It missed 4 distances between lines of unlike elements by 0.34 eV on average, or 0.16% (HSE06 by 0.26 eV and PBEsol by 0.53 eV), and by 0.5 at most. That met our own marks. It had no case like this one, with such a species on this sort of substrate, so these values' errors may be larger. The scale of Al is set in a metallic crystal, and carries over to other materials less well. On such scales r²SCAN's binding energies of gases were off from measurements by -0.1 to +0.1 eV for Sn, -1.2 to -0.3 eV for Ti, -1.1 to -0.3 eV for Cr, +0.3 to +0.4 eV for Fe and +0.2 to +0.9 eV for Co (at most 0.3%), and no other element was tested. A distance between such a line and another element's has that error too, and shifts between like compounds should be surer. On the molecules by which we chose the PAW files, r²SCAN's shifts differed on average from those of all-electron PySCF, whose whole core relaxes, by 0.15 eV for Al (6%; 6 molecules; 0.09 eV in the final-state part alone), 0.05 eV for C (1%; 10 molecules; 0.03 eV in the final-state part alone) and 0.03 eV for O (2%; 8 molecules; 0.05 eV in the final-state part alone). In tests on a few insulators and semiconductors, a line moved by 0.03 eV on average and 0.16 at most with the holes twice as far apart, at the same coverage (21 holes, in PBEsol); by 0.03 eV on average and 0.10 at most with a thicker slab (9 holes, in PBEsol); by 0.01 eV on average and 0.08 at most with a finer k-mesh (15 holes, in PBEsol); by 0.03 eV on average and 0.13 at most with a cutoff of 600 eV and exact projectors (9 holes, in r²SCAN). Between our thin slabs of one compound, the distance of the substrate's own lines from each other varies by up to about 0.4 eV (0.7 in SrTiO₃). No shift of a surface species from a free molecule was checked against measurements, and such a one also has the error of the face's vacuum level. The lines are for this coverage, and include the field of the species in the other cells. In three PBEsol tests outside metals, a quarter of the coverage moved a line by 0.14 to 0.37 eV, or 14 to 27% of the species' change to the vacuum level. A line also depends on its structure: bonds 0.02 Å shorter moved one molecule's Hf 4f by 0.22 eV.", "substrate": {"about": "Its own lines are of a hole on one atom near the clean slab's middle, which is only 4 Å under its outermost atoms, moved by their initial-state shifts to the mean of that element's atoms there.", "binding_energy_eV": {"Al 2p3/2": {"r²SCAN": 77.52, "HSE06": 77.42, "PBEsol": 77.28}, "O 1s": {"r²SCAN": 534.24, "HSE06": 534.16, "PBEsol": 534.34}}, "standard_deviation_of_those_atoms'_levels_in_r²SCAN_eV": {"Al": 0.13, "O": 0.04}, "electronic_permittivity_in_the_slab's_middle_in_r²SCAN": 3.2, "change_of_the_vacuum_level_from_the_clean_face's_in_r²SCAN_eV": 1.47}, "lines": [{"line": "Al 2p3/2", "atom": "Al1", "which_is": "Al in CH2Al, bonded to C, and to 3 O of the surface", "atoms_like_it_with_itself": 1, "bond_lengths_ang": {"C": [1.85], "surface O": [1.81, 1.9, 1.91]}, "height_over_the_clean_face's_outermost_heavy_atom_ang": 1.2, "binding_energy_eV": {"r²SCAN": 76.66, "HSE06": 76.6, "PBEsol": 76.59}, "shifts": [{"from": "the substrate's own line", "eV": {"r²SCAN": -0.86, "HSE06": -0.81, "PBEsol": -0.69}, "initial-state_part_in_r²SCAN_eV": -0.94, "final-state_part_in_r²SCAN_eV": 0.08}, {"from": "free AlMe3's Al bonded to 3 C", "eV": {"r²SCAN": -2.68, "HSE06": -2.7, "PBEsol": -2.73}, "initial-state_part_in_r²SCAN_eV": -1.52, "final-state_part_in_r²SCAN_eV": -1.16}], "in_r²SCAN": {"bader_charge_without_and_with_the_hole_e": [2.26, 2.37], "species'_gain_of_bader_electrons_with_the_hole": 0.35, "correction_for_the_hole's_images_already_included_eV": 2.39}}, {"line": "C 1s", "atom": "C2", "which_is": "C in CH2Al, bonded to 2 H and Al", "atoms_like_it_with_itself": 1, "bond_lengths_ang": {"H": [1.09, 1.1], "Al": [1.85]}, "height_over_the_clean_face's_outermost_heavy_atom_ang": 2.7, "binding_energy_eV": {"r²SCAN": 284.62, "HSE06": 284.63, "PBEsol": 284.91}, "shifts": [{"from": "free AlMe3's C bonded to 3 H and Al", "eV": {"r²SCAN": -4.84, "HSE06": -4.85, "PBEsol": -4.64}, "initial-state_part_in_r²SCAN_eV": -2.8, "final-state_part_in_r²SCAN_eV": -2.04}], "in_r²SCAN": {"bader_charge_without_and_with_the_hole_e": [-1.25, -1.55], "species'_gain_of_bader_electrons_with_the_hole": 0.2, "correction_for_the_hole's_images_already_included_eV": 2.53}}, {"line": "O 1s", "atom": "O3", "which_is": "surface O bonded to H and 2 Al, and to Al of the species", "atoms_like_it_with_itself": 2, "bond_lengths_ang": {"H": [0.98], "Al": [1.84, 2.11], "species Al": [1.9]}, "hydrogen_bonds": ["donated to O, 2.05 Å from the H", "donated to O, 1.98 Å from the H"], "height_over_the_clean_face's_outermost_heavy_atom_ang": 0.0, "binding_energy_eV": {"r²SCAN": 536.07, "HSE06": 535.98, "PBEsol": 536.04}, "shifts": [{"from": "the substrate's own line", "eV": {"r²SCAN": 1.83, "HSE06": 1.83, "PBEsol": 1.7}, "initial-state_part_in_r²SCAN_eV": 1.18, "final-state_part_in_r²SCAN_eV": 0.65}], "in_r²SCAN": {"bader_charge_without_and_with_the_hole_e": [-1.57, -0.98], "range_of_the_like_atoms'_initial-state_shifts_from_this_one_eV": [0.0, 0.3], "correction_for_the_hole's_images_already_included_eV": 2.21}}, {"line": "O 1s", "atom": "O4", "which_is": "surface O bonded to 2 Al, and to Al of the species", "atoms_like_it_with_itself": 1, "bond_lengths_ang": {"Al": [1.79, 1.92], "species Al": [1.81]}, "hydrogen_bonds": ["accepted from O, 2.14 Å from the H"], "height_over_the_clean_face's_outermost_heavy_atom_ang": 0.0, "binding_energy_eV": {"r²SCAN": 533.73, "HSE06": 533.66, "PBEsol": 533.87}, "shifts": [{"from": "the substrate's own line", "eV": {"r²SCAN": -0.51, "HSE06": -0.5, "PBEsol": -0.47}, "initial-state_part_in_r²SCAN_eV": -0.66, "final-state_part_in_r²SCAN_eV": 0.15}], "in_r²SCAN": {"bader_charge_without_and_with_the_hole_e": [-1.66, -0.95], "correction_for_the_hole's_images_already_included_eV": 2.22}}], "agreement_of_the_functionals": {"shifts_whose_sign_they_agree_on": 5, "shifts_whose_sign_they_disagree_on": 0, "their_mean_span": "0.12 eV, or 6% of the shifts' mean size"}, "clean_face's_top_atoms'_binding_energies_in_r²SCAN_eV": ["O bonded to H and 2 Al, 0.0 Å deep: 535.89", "Al bonded to 6 O, 0.9 Å deep: 77.47", "Al bonded to 6 O, 1.2 Å deep: 77.80", "O bonded to 4 Al, 2.2 Å deep: 534.48"], "structure": {"about": "In Å, with z along the outward normal. The atoms with lines are numbered, and the rest of the species and the slab's nearest atoms follow.", "cell_ang": [[12.576, 0.0, 0.0], [-6.288, 10.891, 0.0], [0.0, 0.0, 21.0]], "atoms": ["Al1 0.00 0.00 0.00", "C2 0.20 -1.01 1.54", "O3 1.38 -0.50 -1.20", "O4 -0.26 1.34 -1.18", "H 1.16 -0.92 2.06", "H -0.60 -1.07 2.29", "H 2.13 0.13 -1.22", "Al 0.76 2.56 -2.00", "Al 1.73 -2.06 -2.11", "O -1.14 -0.92 -1.22", "Al -0.07 0.08 -2.61", "H -2.39 1.63 -1.16", "H -0.79 -1.84 -1.26", "O 1.13 1.17 -3.38", "O 0.34 -1.57 -3.36", "O 2.84 -1.11 -3.34", "H 0.61 -2.97 -0.22", "O 0.49 -3.06 -1.19", "O 2.35 2.10 -1.24", "O 3.24 -2.53 -1.23", "O -1.67 0.45 -3.38", "O -0.56 3.06 -3.32", "O 4.17 -0.07 -1.20", "H 3.35 -2.32 -0.30", "O 0.39 4.11 -1.15", "O -3.14 1.01 -1.19", "O -2.14 3.69 -1.23", "H 2.52 2.28 -0.31", "H -1.94 3.85 -0.31", "H 4.49 -0.33 -0.33"]}, "run_times": ["the ground state of a slab in VASP, in PBEsol and then r²SCAN and then HSE06, with its answer to a field (157 atoms): 1,141 s on 16 vCPUs (AMD EPYC).", "a core hole of a slab in VASP, in PBEsol and then r²SCAN and then HSE06, 4 runs (157 atoms): 684 to 914 s each on 16 vCPUs (AMD EPYC, Intel Xeon)."]}